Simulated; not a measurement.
{"formula": "LiUO2(AsO4)·4H2O", "space_group": "P4/n", "property": "band gap", "method": {"name": "HSE06, without phonons or spin–orbit coupling, but for the values that name the coupling", "program": "dft"}, "notes": ["The change that spin–orbit coupling makes to the gap is from HSE06 made self-consistent with it."], "structure": {"origin_choice": 2, "cell": {"a": 6.993, "c": 9.052}, "sites": [["Li", "2a", 0.25, 0.75, 0], ["U", "2c", 0.25, 0.25, 0.3889], ["H", "8g", 0.0807, 0.1087, 0.8918], ["H", "8g", 0.0717, 0.8376, 0.2229], ["As", "2b", 0.25, 0.75, 0.5], ["O", "2c", 0.25, 0.25, 0.1914], ["O", "2c", 0.25, 0.25, 0.5863], ["O", "8g", 0.0283, 0.8052, 0.1231], ["O", "8g", 0.0713, 0.6824, 0.6134]], "relaxed_in": "r²SCAN+rVV10", "starting_structure": "a measured one, of the deuterated compound, from the Crystallography Open Database"}, "values": {"band_gap_eV": 5.02, "gap_type": "direct", "valence_top_at": "Z", "conduction_bottom_at": "Z", "least_direct_gap_eV": 5.02, "band_gap_with_spin_orbit_eV": 4.62, "gap_type_with_spin_orbit": "indirect, but nearly direct", "least_direct_gap_with_spin_orbit_eV": 4.64}, "ground_state": {"method": "r²SCAN+rVV10", "program": "dft", "energy_above_hull_meV_per_atom": 0, "band_gap_eV": 2.95, "band_gap_with_spin_orbit_eV": 2.61, "magnetic_order": "none"}, "notes_on_the_results": {"notes": ["The valence bands are as high at M, to within 0.01 eV.", "The conduction bands are as low at Γ, to within 0.01 eV.", "A uranyl group also absorbs light from about 2.5 eV (Skrodzki et al., 2018, Sci. Rep. 8, 11629), by an excitation within the group, which a band gap leaves out."]}, "run_times": {"this_property": ["HSE06 single point (42 atoms, 32 k-points): 2.7 min on 16 vCPUs (AMD EPYC).", "HSE06 single point with band energies (42 atoms, 8 k-points, bands at 2 k-points): 74 s on 16 vCPUs (AMD EPYC).", "HSE06+SOC single point with band energies (42 atoms, 8 k-points, bands at 2 k-points): 5.3 min on 32 vCPUs (AMD EPYC).", "Together these used 3.9 vCPU-hours."]}}